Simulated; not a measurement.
{"formula": "CeO", "space_group": "Fm-3m", "property": "band gap", "method": {"name": "HSE06, without phonons or spin–orbit coupling", "program": "dft", "known_error": "In our tests HSE06 left no gap in two magnets that are measured to have one of about 1 eV or more."}, "notes": ["The calculation keeps the crystal's symmetry, so it could miss a gap that needs orbitals or charges to order, or atoms to pair.", "The remaining notes are on the crystal's structure and ground state.", "r²SCAN+U can choose the wrong magnetic order, or give one to a crystal that really has none."], "caution": "The crystal's structure or ground state is in some doubt; see the notes after the results.", "values": {"band_gap_eV": 0.0, "sizes_of_the_largest_moments_within_atomic_spheres_μB": {"Ce": 0.95}}, "structure": {"cell": {"a": 5.064}, "sites": [["Ce", "4a", 0, 0, 0], ["O", "4b", 0.5, 0.5, 0.5]], "relaxed_in": "r²SCAN+U (U = 1 eV on Ce)", "starting_structure": "a calculated one from the Materials Project"}, "ground_state": {"method": "r²SCAN+U", "program": "dft", "energy_above_hull_meV_per_atom": 0, "band_gap_eV": 0.0, "magnetic_order": "antiferromagnetic"}, "notes_on_the_results": {"notes": ["The remaining notes are on the crystal's structure and ground state.", "The lowest calculated mixture of competing phases rests on the fitted energy of Ce, with which that metal's compounds are usually off by 0.1 eV for each of its atoms, and seldom by over 0.3. Alloys and other metal-rich compounds of Ce are left out in r²SCAN+U, and one of them might lower the mixture.", "The crystal comes out as a metal with its U, which suits insulators: a U favours moments, and an order of charges or orbitals that would open a gap can be missed."]}, "run_times": {"this_property": ["HSE06 single point with band energies, 2 runs (8 atoms, 147 k-points, bands at 10 k-points, spin-polarised): 55 min to 2.5 h each on 16 vCPUs (AMD EPYC).", "PBEsol+U single point, 2 runs (8 atoms, 16 k-points, spin-polarised): 4 s each on 4 vCPUs (AMD EPYC).", "PBEsol+U search for the lowest filling of the orbitals (8 atoms, 16 k-points, spin-polarised, light settings): 12 s on 4 vCPUs (AMD EPYC).", "Together these used 55 vCPU-hours."]}}